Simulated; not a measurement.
{"subject": "A step of wet etching: the B–N bond of B(NH₂)₂–NHB(NH₂)₂, attacked in water by water, helped by H₃PO₄, with 3 further water molecules", "context": "The cluster is a free molecule that stands for one site of boron nitride, with no lattice to hold it. The etchant is met in hot phosphoric acid. Clusters and etchants are crossed systematically, so this needn't be a workable etch, and one step's rate isn't a film's etch rate.", "cluster_smiles": "NB(N)[NH:2][B:1](N)N", "etchant_smiles": "[OH2:3].OP(O)(O)=O", "numbered_atoms": "1 is the centre, 2 leaves it, and 3 or an atom like it attacks. Protons on N, O, S and halogens are free to move, so the names are of the starting forms.", "total_charge": 0, "method": {"search": "A learned potential (OrbMol-v2), with a correction for the solvent that we fitted to DFT, searched at random for the complexes, intermediates and saddles, with protons passing directly or by way of the other molecules. It kept only paths on which the named etchant breaks the named bond, though a water may bind the centre too, and which leave the cluster's other bonds whole. So an attack by another of the molecules, on another bond or on a capping group may be faster. Most of that search ran on a quicker network that we taught to copy the potential, which then refined the lowest. All structures are closed shells, so no path by way of radicals, or of the solid's own electrons and holes, was searched.", "structures_and_vibrations": "B3LYP-D4 in PySCF, in a C-PCM continuum of water with SMD's radii (but at least 2 Å for metals), then converged the lowest candidates, followed each saddle downhill to both its ends by relaxations in short steps, and gave the vibrations, by differences of its forces. Its basis is def2-SVP on H to F, and def2-TZVP on heavier atoms without the main groups' f functions, with diffuse functions on N, chalcogens and halogens. Every structure, vibration and energy here is from DFT or beyond. ", "energies": "Final energies are single points by PySCF, in the def2-TZVPD basis with density fitting, in SMD's continuum of water at 25 °C, with SMD18's radii for Br and I and at least 2 Å for each metal. Elements past Kr have def2's scalar-relativistic core potentials, and there is no other relativity, no spin–orbit coupling and no counterpoise correction. The second continuum is C-PCM, with 1.2 times the van der Waals radii (1.32 Å for H, and at least 2.4 Å for metals) and no surface tensions. The values in a vacuum are on the same structures. There most ions with two or more negative charges don't bind their last electrons, which only the basis holds in. CCSD(T) is a composite estimate of its basis limit in a vacuum, with ωB97M-V's solvation energy added: Hartree–Fock in quadruple zeta, MP2's correlation extrapolated from triple and quadruple zeta (both by PySCF), and Psi4's DLPNO-CCSD(T) less its local MP2 in triple zeta, with its normal cut-offs, but for a tight one on pairs and looser ones on triples. The bases are jun-cc-pV(n+d)Z for H, B to F and Al to Cl, cc-pwCVnZ for the d block, and aug-cc-pwCVnZ less its highest diffuse shell for the heavier p block, with core potentials from Cu on. The d block's outer cores and the heavier p block's d shells are correlated, and other cores are frozen. On 14 small reactions of ours, the local approximation was 0.014 eV (0.6% of their mean size) from canonical CCSD(T) on average, and at most 0.04 eV (3%), and bound every complex a little too weakly.", "charges_and_bond_orders": "Charges, Wiberg's bond orders (both in intrinsic atomic orbitals) and frontier levels are ωB97M-V's in SMD. Atoms are numbered by their lines in that point's own structure, and angles are in degrees.", "free_energies": "A free energy adds to each method's energy the zero-point and thermal terms of a rigid rotor and harmonic oscillator, with Grimme's free-rotor entropy for soft modes, at 1 mol/L. Each state is the lowest arrangement that was found for it, with no symmetry number or entropy of conformers, so values are for one bond. Changes of conformer and of hydrogen bonds, the moves of protons away from an intermediate's centre or within the reactants' and products' complexes, and a metal's uptake of water are all taken to be fast.", "barriers_and_rates": "The barrier is the largest rise in free energy along the path, from the separate reactants, their complex, or any intermediate that is reached before that rise's top. B3LYP-D4, with estimated thermal terms, judges which minima off the path are so reached. But where such a minimum seemed deep enough to raise the barrier, and its way in lay within about 30 kJ/mol of that top, ωB97M-V at 25 °C settles it for all methods. Every method's barrier is along the path that is lowest by ωB97M-V, which needn't be its own lowest. Rates are Eyring's, with no tunnelling or recrossing. The continuum is that of pure water at 25 °C at every temperature, which is a rough stand-in for a hot or concentrated bath, and its own entropy is counted in the energy. Bringing molecules together costs a gas's entropy here, so a barrier from the separate reactants probably grows too fast with temperature, by roughly 15 kJ/mol in 100 K, and these rates give no reliable activation energy."}, "known_errors": "These calculations missed their check against measurements, in every method. On 31 measured rates of molecules in water, ωB97M-V's barriers are 13 kJ/mol (17%) off on average, which is over a hundredfold in rate. It orders 49 of 53 clearly different pairs of molecules' rates rightly, but its differences are about as far off as the measured ones are large. Against 19 etch rates of Si, Ge and their compounds, each taken as one site's barrier, it's 27 kJ/mol (30%) off, and orders only 16 of 21 clear pairs rightly, so it doesn't predict selectivities. Its 22 activation energies are 30 kJ/mol (51%) too low on average. No molecule tested an oxidation, fluoride's attack on Si, or any bond of Si or Ge but Si–O, and nothing tested HfO₂, ZrO₂, a low-k film or any III–V compound but AlN. Water's own path also runs in such a bath, so a barrier above water's doesn't mean that this etchant slows the step. In our own tests, three new searches in place of the one, with an earlier and less thorough way of following them up, moved 102 barriers by 4 kJ/mol (6%) on average, 13 of them by over 10, and by at most 26. Converging and vibrating the structures again in a triple-zeta basis on every atom moved 21 smaller cases' barriers by 1.2 kJ/mol (1.4%) on average, and by at most 4. The forces leave out the grid's response. Adding it, on a finer grid, moved 34 structures' free energies by 0.3 kJ/mol on average (0.4% of a typical barrier), and by at most 3.", "separate_reactants": {"about": "The zero of every level is the cluster alone at 1 mol/L, and the etchant together with its waters at 1 mol/L, each in the continuum.", "cluster": {"centre": "B5", "centre's_charge": 0.74, "centre's_neighbours": [{"atoms": "B5–N4", "group": "NH(B), which leaves", "length_ang": 1.448, "bond_order": 0.99, "charge": -0.86, "hydrogen_bonds_accepted": 0}, {"atoms": "B5–N6", "group": "NH₂", "length_ang": 1.434, "bond_order": 1.1, "charge": -0.85, "hydrogen_bonds_accepted": 0, "angle_from_the_leaving_atom": 119}, {"atoms": "B5–N7", "group": "NH₂", "length_ang": 1.436, "bond_order": 1.08, "charge": -0.86, "hydrogen_bonds_accepted": 0, "angle_from_the_leaving_atom": 122}], "highest_filled_eV": -8.926, "lowest_empty_eV": 0.605}, "etchant_with_its_waters": {"molecules": "H₃PO₄ + 4 H₂O", "highest_filled_eV": -11.133}}, "mechanism": "associative: the centre takes a new group, and the bond breaks afterwards", "lowest_path_found": [{"point": "the reactants' complex", "molecules": "B₂H₁₁N₅²⁺ + HPO₄²⁻ + 4 H₂O", "free_energy_at_25_C_kJ_per_mol": {"ωB97M-V": 1.7, "PBE0-D3(BJ)": -10.1, "r²SCAN-D4": -10.4, "LC-ωPBE-D3(BJ)": -3.7, "ωB97M-V in C-PCM": 23.4}, "energy_without_thermal_terms_by_ωB97M-V_kJ_per_mol": -79.5, "centre": "B5", "centre's_charge": 0.79, "centre's_neighbours": [{"atoms": "B5–N4", "group": "NH(B), which leaves", "length_ang": 1.426, "bond_order": 1.04, "charge": -0.84, "hydrogen_bonds_accepted": 0}, {"atoms": "B5–N6", "group": "NH₂", "length_ang": 1.398, "bond_order": 1.25, "charge": -0.79, "hydrogen_bonds_accepted": 0, "angle_from_the_leaving_atom": 128}, {"atoms": "B5–N7", "group": "NH₃", "length_ang": 1.529, "bond_order": 0.79, "charge": -0.67, "hydrogen_bonds_accepted": 0, "angle_from_the_leaving_atom": 115}]}, {"point": "saddle 1", "what": "Between the two ends of its descents, B5–O8 forms and H26 moves from O8 to O9.", "unstable_mode_per_cm": "213i", "that_mode_mostly_changes": ["B5–O8"], "free_energy_at_25_C_kJ_per_mol": {"ωB97M-V": 27.1, "PBE0-D3(BJ)": 21.4, "r²SCAN-D4": 16.7, "LC-ωPBE-D3(BJ)": 22.4, "ωB97M-V in C-PCM": 46.7}, "energy_without_thermal_terms_by_ωB97M-V_kJ_per_mol": -56.7, "centre": "B5", "centre's_charge": 0.78, "centre's_neighbours": [{"atoms": "B5–N4", "group": "NH(B), which leaves", "length_ang": 1.456, "bond_order": 0.94, "charge": -0.83, "hydrogen_bonds_accepted": 0}, {"atoms": "B5–N6", "group": "NH₂", "length_ang": 1.428, "bond_order": 1.13, "charge": -0.83, "hydrogen_bonds_accepted": 0, "angle_from_the_leaving_atom": 122}, {"atoms": "B5–N7", "group": "NH₃", "length_ang": 1.557, "bond_order": 0.73, "charge": -0.65, "hydrogen_bonds_accepted": 0, "angle_from_the_leaving_atom": 114}, {"atoms": "B5–O8", "group": "OH₂", "length_ang": 2.013, "bond_order": 0.29, "charge": -0.71, "hydrogen_bonds_accepted": 0, "angle_from_the_leaving_atom": 102}]}, {"point": "intermediate 1", "what": "an adduct", "molecules": "B₂H₁₂N₅O⁺ + H₂PO₄⁻ + 3 H₂O", "free_energy_at_25_C_kJ_per_mol": {"ωB97M-V": -15.8, "PBE0-D3(BJ)": -27.3, "r²SCAN-D4": -29.2, "LC-ωPBE-D3(BJ)": -28.5, "ωB97M-V in C-PCM": 4.6}, "energy_without_thermal_terms_by_ωB97M-V_kJ_per_mol": -99.0, "centre": "B5", "centre's_charge": 0.77, "centre's_neighbours": [{"atoms": "B5–N4", "group": "NH(B), which leaves", "length_ang": 1.517, "bond_order": 0.84, "charge": -0.82, "hydrogen_bonds_accepted": 0}, {"atoms": "B5–N6", "group": "NH₂", "length_ang": 1.526, "bond_order": 0.85, "charge": -0.82, "hydrogen_bonds_accepted": 1, "angle_from_the_leaving_atom": 115}, {"atoms": "B5–N7", "group": "NH₃", "length_ang": 1.645, "bond_order": 0.62, "charge": -0.65, "hydrogen_bonds_accepted": 0, "angle_from_the_leaving_atom": 105}, {"atoms": "B5–O8", "group": "OH", "length_ang": 1.475, "bond_order": 0.79, "charge": -0.72, "hydrogen_bonds_accepted": 2, "angle_from_the_leaving_atom": 114}]}, {"point": "saddle 2", "what": "Between the two ends of its descents, H30 moves from O12 to N6.", "unstable_mode_per_cm": "191i", "that_mode_mostly_changes": ["N6–H30", "O12–H30"], "free_energy_at_25_C_kJ_per_mol": {"ωB97M-V": -15.8, "PBE0-D3(BJ)": -28.7, "r²SCAN-D4": -31.2, "LC-ωPBE-D3(BJ)": -29.7, "ωB97M-V in C-PCM": 6.3}, "energy_without_thermal_terms_by_ωB97M-V_kJ_per_mol": -97.3, "centre": "B5", "centre's_charge": 0.77, "centre's_neighbours": [{"atoms": "B5–N4", "group": "NH(B), which leaves", "length_ang": 1.516, "bond_order": 0.84, "charge": -0.82, "hydrogen_bonds_accepted": 0}, {"atoms": "B5–N6", "group": "NH₂", "length_ang": 1.532, "bond_order": 0.83, "charge": -0.8, "hydrogen_bonds_accepted": 1, "angle_from_the_leaving_atom": 115}, {"atoms": "B5–N7", "group": "NH₃", "length_ang": 1.642, "bond_order": 0.62, "charge": -0.65, "hydrogen_bonds_accepted": 0, "angle_from_the_leaving_atom": 105}, {"atoms": "B5–O8", "group": "OH", "length_ang": 1.472, "bond_order": 0.8, "charge": -0.72, "hydrogen_bonds_accepted": 2, "angle_from_the_leaving_atom": 114}], "other_changing_bonds": [{"atoms": "N6–H30", "length_ang": 1.463, "bond_order": 0.29}, {"atoms": "O12–H30", "length_ang": 1.101, "bond_order": 0.55}]}, {"point": "intermediate 2", "what": "an adduct", "molecules": "B₂H₁₂N₅O⁺ + H₂PO₄⁻ + 3 H₂O", "free_energy_at_25_C_kJ_per_mol": {"ωB97M-V": -53.1, "PBE0-D3(BJ)": -61.0, "r²SCAN-D4": -62.7, "LC-ωPBE-D3(BJ)": -64.9, "ωB97M-V in C-PCM": -35.3}, "energy_without_thermal_terms_by_ωB97M-V_kJ_per_mol": -138.1, "centre": "B5", "centre's_charge": 0.79, "centre's_neighbours": [{"atoms": "B5–N4", "group": "NH(B), which leaves", "length_ang": 1.508, "bond_order": 0.87, "charge": -0.85, "hydrogen_bonds_accepted": 1}, {"atoms": "B5–N6", "group": "NH₃", "length_ang": 1.61, "bond_order": 0.67, "charge": -0.65, "hydrogen_bonds_accepted": 0, "angle_from_the_leaving_atom": 109}, {"atoms": "B5–N7", "group": "NH₃", "length_ang": 1.614, "bond_order": 0.66, "charge": -0.65, "hydrogen_bonds_accepted": 0, "angle_from_the_leaving_atom": 111}, {"atoms": "B5–O8", "group": "OH", "length_ang": 1.431, "bond_order": 0.89, "charge": -0.75, "hydrogen_bonds_accepted": 1, "angle_from_the_leaving_atom": 117}]}, {"point": "saddle 3", "what": "Between the two ends of its descents, H21 moves from O12 to N4.", "unstable_mode_per_cm": "1040i", "that_mode_mostly_changes": ["N4–H21", "O12–H21"], "free_energy_at_25_C_kJ_per_mol": {"ωB97M-V": -41.1, "PBE0-D3(BJ)": -53.6, "r²SCAN-D4": -56.9, "LC-ωPBE-D3(BJ)": -57.0, "ωB97M-V in C-PCM": -20.5}, "energy_without_thermal_terms_by_ωB97M-V_kJ_per_mol": -120.8, "centre": "B5", "centre's_charge": 0.79, "centre's_neighbours": [{"atoms": "B5–N4", "group": "NH(B), which leaves", "length_ang": 1.538, "bond_order": 0.8, "charge": -0.8, "hydrogen_bonds_accepted": 1}, {"atoms": "B5–N6", "group": "NH₃", "length_ang": 1.599, "bond_order": 0.69, "charge": -0.64, "hydrogen_bonds_accepted": 0, "angle_from_the_leaving_atom": 111}, {"atoms": "B5–N7", "group": "NH₃", "length_ang": 1.603, "bond_order": 0.69, "charge": -0.66, "hydrogen_bonds_accepted": 0, "angle_from_the_leaving_atom": 108}, {"atoms": "B5–O8", "group": "OH", "length_ang": 1.426, "bond_order": 0.91, "charge": -0.74, "hydrogen_bonds_accepted": 1, "angle_from_the_leaving_atom": 115}], "other_changing_bonds": [{"atoms": "N4–H21", "length_ang": 1.324, "bond_order": 0.36}, {"atoms": "O12–H21", "length_ang": 1.197, "bond_order": 0.45}]}, {"point": "intermediate 3", "what": "an adduct", "molecules": "B₂H₁₃N₅O²⁺ + HPO₄²⁻ + 3 H₂O", "free_energy_at_25_C_kJ_per_mol": {"ωB97M-V": -54.2, "PBE0-D3(BJ)": -65.3, "r²SCAN-D4": -63.8, "LC-ωPBE-D3(BJ)": -67.9, "ωB97M-V in C-PCM": -30.6}, "energy_without_thermal_terms_by_ωB97M-V_kJ_per_mol": -143.0, "centre": "B5", "centre's_charge": 0.83, "centre's_neighbours": [{"atoms": "B5–N4", "group": "NH₂(B), which leaves", "length_ang": 1.591, "bond_order": 0.69, "charge": -0.72, "hydrogen_bonds_accepted": 0}, {"atoms": "B5–N6", "group": "NH₃", "length_ang": 1.584, "bond_order": 0.69, "charge": -0.67, "hydrogen_bonds_accepted": 0, "angle_from_the_leaving_atom": 108}, {"atoms": "B5–N7", "group": "NH₃", "length_ang": 1.565, "bond_order": 0.73, "charge": -0.66, "hydrogen_bonds_accepted": 0, "angle_from_the_leaving_atom": 108}, {"atoms": "B5–O8", "group": "OH", "length_ang": 1.423, "bond_order": 0.93, "charge": -0.76, "hydrogen_bonds_accepted": 0, "angle_from_the_leaving_atom": 113}]}, {"point": "saddle 4", "what": "Between the two ends of its descents, H27 moves from O8 to O9, H30 moves from N6 to O14 and H32 moves from O14 to O8.", "unstable_mode_per_cm": "399i", "that_mode_mostly_changes": ["O14–H30", "N6–H30"], "free_energy_at_25_C_kJ_per_mol": {"ωB97M-V": 11.5, "PBE0-D3(BJ)": -1.2, "r²SCAN-D4": -3.6, "LC-ωPBE-D3(BJ)": -5.0, "ωB97M-V in C-PCM": 26.9}, "energy_without_thermal_terms_by_ωB97M-V_kJ_per_mol": -63.5, "centre": "B5", "centre's_charge": 0.81, "centre's_neighbours": [{"atoms": "B5–N4", "group": "NH₂(B), which leaves", "length_ang": 1.602, "bond_order": 0.67, "charge": -0.71, "hydrogen_bonds_accepted": 0}, {"atoms": "B5–N6", "group": "NH₃", "length_ang": 1.555, "bond_order": 0.77, "charge": -0.71, "hydrogen_bonds_accepted": 0, "angle_from_the_leaving_atom": 109}, {"atoms": "B5–N7", "group": "NH₃", "length_ang": 1.576, "bond_order": 0.72, "charge": -0.66, "hydrogen_bonds_accepted": 0, "angle_from_the_leaving_atom": 105}, {"atoms": "B5–O8", "group": "OH", "length_ang": 1.433, "bond_order": 0.89, "charge": -0.75, "hydrogen_bonds_accepted": 1, "angle_from_the_leaving_atom": 111}], "other_changing_bonds": [{"atoms": "N6–H30", "length_ang": 1.164, "bond_order": 0.56}, {"atoms": "O14–H30", "length_ang": 1.397, "bond_order": 0.29}, {"atoms": "O14–H32", "length_ang": 1.676, "bond_order": 0.15}]}, {"point": "intermediate 4", "what": "an adduct", "molecules": "B₂H₁₂N₅O⁺ + H₂PO₄⁻ + 3 H₂O", "free_energy_at_25_C_kJ_per_mol": {"ωB97M-V": -38.7, "PBE0-D3(BJ)": -48.8, "r²SCAN-D4": -48.0, "LC-ωPBE-D3(BJ)": -51.8, "ωB97M-V in C-PCM": -23.3}, "energy_without_thermal_terms_by_ωB97M-V_kJ_per_mol": -121.7, "centre": "B5", "centre's_charge": 0.79, "centre's_neighbours": [{"atoms": "B5–N4", "group": "NH₂(B), which leaves", "length_ang": 1.601, "bond_order": 0.66, "charge": -0.72, "hydrogen_bonds_accepted": 0}, {"atoms": "B5–N6", "group": "NH₃", "length_ang": 1.619, "bond_order": 0.65, "charge": -0.65, "hydrogen_bonds_accepted": 0, "angle_from_the_leaving_atom": 106}, {"atoms": "B5–N7", "group": "NH₂", "length_ang": 1.511, "bond_order": 0.88, "charge": -0.82, "hydrogen_bonds_accepted": 1, "angle_from_the_leaving_atom": 110}, {"atoms": "B5–O8", "group": "OH", "length_ang": 1.439, "bond_order": 0.88, "charge": -0.74, "hydrogen_bonds_accepted": 1, "angle_from_the_leaving_atom": 111}]}, {"point": "saddle 5", "what": "Between the two ends of its descents, B5–N4 breaks.", "unstable_mode_per_cm": "192i", "that_mode_mostly_changes": ["N4–B5"], "free_energy_at_25_C_kJ_per_mol": {"ωB97M-V": -2.7, "PBE0-D3(BJ)": -5.4, "r²SCAN-D4": -9.8, "LC-ωPBE-D3(BJ)": -5.6, "ωB97M-V in C-PCM": 17.7}, "energy_without_thermal_terms_by_ωB97M-V_kJ_per_mol": -74.6, "centre": "B5", "centre's_charge": 0.82, "centre's_neighbours": [{"atoms": "B5–N4", "group": "NH₂(B), which leaves", "length_ang": 2.289, "bond_order": 0.19, "charge": -0.8, "hydrogen_bonds_accepted": 0}, {"atoms": "B5–N6", "group": "NH₃", "length_ang": 1.543, "bond_order": 0.75, "charge": -0.66, "hydrogen_bonds_accepted": 0, "angle_from_the_leaving_atom": 91}, {"atoms": "B5–N7", "group": "NH₂", "length_ang": 1.414, "bond_order": 1.16, "charge": -0.83, "hydrogen_bonds_accepted": 0, "angle_from_the_leaving_atom": 105}, {"atoms": "B5–O8", "group": "OH", "length_ang": 1.388, "bond_order": 0.97, "charge": -0.69, "hydrogen_bonds_accepted": 2, "angle_from_the_leaving_atom": 99}]}, {"point": "the products' complex", "molecules": "BH₈N₂O₂⁺ + HPO₄²⁻ + BH₇N₃⁺ + 2 H₂O", "free_energy_at_25_C_kJ_per_mol": {"ωB97M-V": -78.9, "PBE0-D3(BJ)": -87.6, "r²SCAN-D4": -89.0, "LC-ωPBE-D3(BJ)": -90.0, "ωB97M-V in C-PCM": -58.2}, "energy_without_thermal_terms_by_ωB97M-V_kJ_per_mol": -164.5, "centre": "B5", "centre's_charge": 0.88, "centre's_neighbours": [{"atoms": "B5–N4", "group": "NH₃(B), which leaves", "length_ang": 5.006, "bond_order": 0, "charge": -0.68, "hydrogen_bonds_accepted": 0}, {"atoms": "B5–N6", "group": "NH₃", "length_ang": 1.626, "bond_order": 0.6, "charge": -0.68, "hydrogen_bonds_accepted": 0}, {"atoms": "B5–N7", "group": "NH₃", "length_ang": 1.594, "bond_order": 0.65, "charge": -0.69, "hydrogen_bonds_accepted": 0}, {"atoms": "B5–O8", "group": "OH", "length_ang": 1.439, "bond_order": 0.87, "charge": -0.8, "hydrogen_bonds_accepted": 0}, {"atoms": "B5–O15", "group": "OH", "length_ang": 1.42, "bond_order": 0.92, "charge": -0.83, "hydrogen_bonds_accepted": 0}]}], "another_path": {"mechanism": "associative: the centre takes a new group, and the bond breaks afterwards", "points": ["the reactants' complex", "saddle 1", "intermediate 1", "saddle 2", "intermediate 2", {"point": "saddle 6", "what": "Between the two ends of its descents, H29 moves from O11 to N4 and H30 moves from N7 to O12.", "unstable_mode_per_cm": "965i", "that_mode_mostly_changes": ["N4–H29", "O11–H29"], "free_energy_at_25_C_kJ_per_mol": {"ωB97M-V": 16.4, "PBE0-D3(BJ)": -1.7, "r²SCAN-D4": -5.2, "LC-ωPBE-D3(BJ)": -2.0, "ωB97M-V in C-PCM": 37.9}, "energy_without_thermal_terms_by_ωB97M-V_kJ_per_mol": -57.5, "centre": "B5", "centre's_charge": 0.8, "centre's_neighbours": [{"atoms": "B5–N4", "group": "NH(B), which leaves", "length_ang": 1.579, "bond_order": 0.73, "charge": -0.81, "hydrogen_bonds_accepted": 1}, {"atoms": "B5–N6", "group": "NH₃", "length_ang": 1.611, "bond_order": 0.65, "charge": -0.67, "hydrogen_bonds_accepted": 0, "angle_from_the_leaving_atom": 110}, {"atoms": "B5–N7", "group": "NH₂", "length_ang": 1.536, "bond_order": 0.83, "charge": -0.83, "hydrogen_bonds_accepted": 1, "angle_from_the_leaving_atom": 109}, {"atoms": "B5–O8", "group": "OH", "length_ang": 1.451, "bond_order": 0.88, "charge": -0.79, "hydrogen_bonds_accepted": 0, "angle_from_the_leaving_atom": 107}], "other_changing_bonds": [{"atoms": "N4–H29", "length_ang": 1.344, "bond_order": 0.35}, {"atoms": "N7–H30", "length_ang": 1.544, "bond_order": 0.24}, {"atoms": "O11–H29", "length_ang": 1.178, "bond_order": 0.46}, {"atoms": "O12–H30", "length_ang": 1.07, "bond_order": 0.59}]}, "intermediate 4", "saddle 5", "the products' complex"]}, "a_third_path": {"mechanism": "associative: the centre takes a new group, and the bond breaks afterwards", "points": ["the reactants' complex", {"point": "saddle 7", "what": "Between the two ends of its descents, B5–O8 forms.", "unstable_mode_per_cm": "223i", "that_mode_mostly_changes": ["B5–O8"], "free_energy_at_25_C_kJ_per_mol": {"ωB97M-V": 28.7, "PBE0-D3(BJ)": 23.5, "r²SCAN-D4": 18.5, "LC-ωPBE-D3(BJ)": 24.6, "ωB97M-V in C-PCM": 46.2}, "energy_without_thermal_terms_by_ωB97M-V_kJ_per_mol": -56.5, "centre": "B5", "centre's_charge": 0.78, "centre's_neighbours": [{"atoms": "B5–N4", "group": "NH(B), which leaves", "length_ang": 1.457, "bond_order": 0.94, "charge": -0.83, "hydrogen_bonds_accepted": 0}, {"atoms": "B5–N6", "group": "NH₂", "length_ang": 1.433, "bond_order": 1.12, "charge": -0.84, "hydrogen_bonds_accepted": 0, "angle_from_the_leaving_atom": 123}, {"atoms": "B5–N7", "group": "NH₃", "length_ang": 1.558, "bond_order": 0.73, "charge": -0.65, "hydrogen_bonds_accepted": 0, "angle_from_the_leaving_atom": 113}, {"atoms": "B5–O8", "group": "OH₂", "length_ang": 1.975, "bond_order": 0.3, "charge": -0.7, "hydrogen_bonds_accepted": 0, "angle_from_the_leaving_atom": 102}]}, {"point": "intermediate 5", "what": "an adduct", "molecules": "B₂H₁₂N₅O⁺ + H₂PO₄⁻ + 3 H₂O", "free_energy_at_25_C_kJ_per_mol": {"ωB97M-V": 1.7, "PBE0-D3(BJ)": -14.0, "r²SCAN-D4": -16.8, "LC-ωPBE-D3(BJ)": -12.2, "ωB97M-V in C-PCM": 16.1}, "energy_without_thermal_terms_by_ωB97M-V_kJ_per_mol": -74.9, "centre": "B5", "centre's_charge": 0.79, "centre's_neighbours": [{"atoms": "B5–N4", "group": "NH(B), which leaves", "length_ang": 1.491, "bond_order": 0.9, "charge": -0.84, "hydrogen_bonds_accepted": 0}, {"atoms": "B5–N6", "group": "NH₂", "length_ang": 1.516, "bond_order": 0.88, "charge": -0.81, "hydrogen_bonds_accepted": 1, "angle_from_the_leaving_atom": 117}, {"atoms": "B5–N7", "group": "NH₃", "length_ang": 1.62, "bond_order": 0.66, "charge": -0.65, "hydrogen_bonds_accepted": 0, "angle_from_the_leaving_atom": 108}, {"atoms": "B5–O8", "group": "OH₂", "length_ang": 1.545, "bond_order": 0.65, "charge": -0.63, "hydrogen_bonds_accepted": 0, "angle_from_the_leaving_atom": 113}]}, {"point": "saddle 8", "what": "Between the two ends of its descents, H30 moves from O12 to N6 and H35 moves from O8 to O11.", "unstable_mode_per_cm": "278i", "that_mode_mostly_changes": ["N6–H30", "O12–H30"], "free_energy_at_25_C_kJ_per_mol": {"ωB97M-V": 0.2, "PBE0-D3(BJ)": -17.4, "r²SCAN-D4": -21.2, "LC-ωPBE-D3(BJ)": -15.4, "ωB97M-V in C-PCM": 15.9}, "energy_without_thermal_terms_by_ωB97M-V_kJ_per_mol": -73.1, "note": "By ωB97M-V, with the thermal terms, it lies under a neighbouring minimum, and so is no barrier from that side.", "centre": "B5", "centre's_charge": 0.79, "centre's_neighbours": [{"atoms": "B5–N4", "group": "NH(B), which leaves", "length_ang": 1.491, "bond_order": 0.9, "charge": -0.84, "hydrogen_bonds_accepted": 0}, {"atoms": "B5–N6", "group": "NH₂", "length_ang": 1.524, "bond_order": 0.85, "charge": -0.79, "hydrogen_bonds_accepted": 1, "angle_from_the_leaving_atom": 116}, {"atoms": "B5–N7", "group": "NH₃", "length_ang": 1.618, "bond_order": 0.66, "charge": -0.65, "hydrogen_bonds_accepted": 0, "angle_from_the_leaving_atom": 108}, {"atoms": "B5–O8", "group": "OH₂", "length_ang": 1.537, "bond_order": 0.66, "charge": -0.63, "hydrogen_bonds_accepted": 0, "angle_from_the_leaving_atom": 113}], "other_changing_bonds": [{"atoms": "N6–H30", "length_ang": 1.443, "bond_order": 0.3}, {"atoms": "O8–H35", "length_ang": 1.073, "bond_order": 0.56}, {"atoms": "O11–H35", "length_ang": 1.397, "bond_order": 0.27}, {"atoms": "O12–H30", "length_ang": 1.111, "bond_order": 0.54}]}, "intermediate 2", "saddle 6", "intermediate 4", "saddle 5", "the products' complex"]}, "net_reaction": {"about": "That bond's reaction with the neutral reagent, between separate molecules in the continuum with no explicit water, each at 1 mol/L but for water, which is pure. Against eight measured equilibria, ωB97M-V's net reactions are 28 kJ/mol (109%) too favourable for the four in which HF replaces a borate's OH, and 6 (47%) off on average for the rest.", "smiles": "NB(N)NB(N)N + O >> NB(N)N + NB(N)O", "free_energy_at_25_C_kJ_per_mol": {"ωB97M-V": -46.8, "PBE0-D3(BJ)": -45.0, "r²SCAN-D4": -47.7, "LC-ωPBE-D3(BJ)": -47.4, "CCSD(T)": -43.5, "ωB97M-V in C-PCM": -50.6}, "energy_without_thermal_terms_by_ωB97M-V_kJ_per_mol": -21.9}, "other_saddles_or_held_points": {"about": "These are the structures' own B3LYP-D4 energies, with no thermal terms, above the reactants' complex. None is on the paths above.", "list": [{"between": ["intermediate 2", "an adduct"], "is_a_saddle": true, "energy_kJ_per_mol": 6.4, "changing_bonds_ang": ["O–H 1.17", "O–H 1.37", "O–H 1.09", "O–H 1.25"]}, {"between": ["intermediate 5", "intermediate 4"], "is_a_saddle": true, "energy_kJ_per_mol": 39.7, "changing_bonds_ang": ["N–H 1.42", "O–H 1.13", "O–H 1.40", "O–H 1.07"]}]}, "starts_in_the_search": 8631, "series": ["B–NHB(NH₂)₂, with NH₂ or OH on the centre, in which what changes is the number of OH groups on the centre", "B(NH₂)₂–NHB(NH₂)₂ with each etchant"], "structures_ang": {"the separate cluster": ["N 0.406 -1.897 -0.592", "B -0.606 -0.896 -0.780", "N -1.677 -1.149 -1.700", "N -0.574 0.367 -0.072", "B 0.423 1.013 0.757", "N 0.056 2.185 1.498", "N 1.764 0.510 0.863", "H 0.322 -2.810 -1.028", "H 1.022 -1.903 0.212", "H -2.373 -0.453 -1.943", "H -1.787 -2.027 -2.196", "H -1.427 0.912 -0.179", "H -0.893 2.539 1.538", "H 0.712 2.712 2.063", "H 2.472 1.025 1.376", "H 2.160 -0.128 0.183"], "the reactants' complex": ["N 1.436 -1.556 2.725", "B 0.859 -1.304 1.478", "N 1.182 -2.280 0.347", "N 0.015 -0.212 1.114", "B -0.188 1.079 1.686", "N 0.376 1.602 2.853", "N -1.097 2.002 0.875", "O -3.454 0.619 0.053", "O -1.487 -0.289 -1.492", "P -0.657 0.602 -2.428", "O -1.670 1.137 -3.597", "O 0.404 -0.158 -3.195", "O -0.141 1.839 -1.686", "O 2.506 -0.819 -1.624", "O -1.189 -2.878 -1.066", "O 2.379 1.830 -0.696", "H 1.241 -1.026 3.566", "H 2.052 -2.348 2.886", "H 1.745 -1.780 -0.398", "H 1.710 -3.104 0.648", "H -0.447 -0.324 0.203", "H 0.181 2.548 3.167", "H 1.036 1.114 3.447", "H -2.056 1.599 0.779", "H -1.180 2.949 1.258", "H -2.776 0.227 -0.566", "H -3.743 -0.116 0.614", "H 0.314 -2.610 -0.145", "H -2.403 1.668 -3.244", "H -0.738 2.061 -0.123", "H 1.752 -0.645 -2.251", "H 2.631 0.062 -1.204", "H -1.025 -3.345 -1.898", "H -1.317 -1.919 -1.320", "H 2.307 1.920 0.266", "H 1.443 1.854 -1.032"], "saddle 1": ["N 1.237 -1.545 2.783", "B 0.935 -1.238 1.450", "N 1.482 -2.179 0.369", "N 0.171 -0.151 0.961", "B -0.671 0.837 1.622", "N -0.898 0.824 3.032", "N -0.630 2.250 0.969", "O -2.467 0.471 0.790", "O -2.368 0.401 -1.814", "P -1.019 0.713 -2.452", "O -1.305 1.321 -3.945", "O -0.162 -0.540 -2.633", "O -0.285 1.856 -1.755", "O 2.412 -0.670 -1.814", "O -0.731 -2.792 -1.302", "O 2.296 2.016 -1.038", "H 0.972 -0.958 3.566", "H 1.794 -2.352 3.046", "H 1.997 -1.641 -0.374", "H 2.089 -2.925 0.722", "H 0.182 -0.065 -0.052", "H -1.472 1.553 3.447", "H -1.021 -0.060 3.517", "H -1.438 2.827 1.224", "H 0.212 2.756 1.270", "H -2.438 0.413 -0.222", "H -2.725 -0.413 1.094", "H 0.681 -2.608 -0.153", "H -1.745 0.684 -4.531", "H -0.586 2.178 -0.080", "H 1.487 -0.627 -2.178", "H 2.558 0.251 -1.502", "H -0.586 -1.941 -1.806", "H -1.562 -2.656 -0.822", "H 2.262 2.048 -0.070", "H 1.342 1.961 -1.321"], "intermediate 1": ["N 2.519 -1.539 -1.566", "B 1.556 -0.517 -1.382", "N 2.138 0.862 -1.041", "N 0.168 -0.712 -1.400", "B -1.028 0.062 -0.880", "N -0.910 1.579 -0.994", "N -2.300 -0.438 -1.796", "O -1.409 -0.279 0.504", "O 1.929 1.027 1.649", "P 0.822 1.947 2.155", "O -0.442 1.046 2.561", "O 0.320 2.837 0.939", "O 1.162 2.821 3.319", "O -0.483 -2.684 1.431", "O -3.913 0.553 1.255", "O 2.065 -1.682 1.604", "H 3.507 -1.349 -1.705", "H 2.253 -2.485 -1.824", "H 1.616 1.639 -1.458", "H 3.117 0.961 -1.328", "H -0.066 -1.685 -1.597", "H -1.816 2.026 -0.828", "H -0.623 1.880 -1.928", "H -2.174 -0.213 -2.788", "H -2.447 -1.452 -1.732", "H -3.009 0.238 1.010", "H 1.981 -0.696 1.687", "H 2.099 0.994 0.018", "H 0.454 -2.367 1.507", "H -0.126 2.303 0.137", "H -1.164 -1.203 0.748", "H -0.452 -3.412 0.793", "H -3.760 1.216 1.944", "H -3.173 0.006 -1.490", "H -0.810 0.527 1.779", "H 2.399 -1.811 0.697"], "saddle 2": ["N 2.514 -1.539 -1.569", "B 1.558 -0.512 -1.379", "N 2.150 0.861 -1.031", "N 0.169 -0.701 -1.398", "B -1.032 0.062 -0.875", "N -0.922 1.587 -0.977", "N -2.298 -0.427 -1.799", "O -1.413 -0.284 0.505", "O 1.937 1.026 1.651", "P 0.822 1.952 2.136", "O -0.433 1.044 2.566", "O 0.313 2.806 0.908", "O 1.161 2.839 3.293", "O -0.481 -2.684 1.430", "O -3.915 0.550 1.259", "O 2.063 -1.679 1.613", "H 3.504 -1.355 -1.705", "H 2.242 -2.483 -1.827", "H 1.645 1.645 -1.455", "H 3.133 0.947 -1.309", "H -0.066 -1.673 -1.603", "H -1.835 2.024 -0.829", "H -0.616 1.895 -1.903", "H -2.171 -0.191 -2.789", "H -2.440 -1.442 -1.746", "H -3.012 0.234 1.014", "H 1.981 -0.692 1.692", "H 2.104 0.993 0.029", "H 0.456 -2.367 1.509", "H -0.170 2.253 0.087", "H -1.163 -1.208 0.747", "H -0.446 -3.412 0.792", "H -3.761 1.210 1.951", "H -3.173 0.010 -1.490", "H -0.809 0.524 1.791", "H 2.402 -1.814 0.709"], "intermediate 2": ["N -0.432 3.624 0.911", "B -0.704 2.237 0.795", "N -1.256 1.516 1.935", "N -0.315 1.504 -0.400", "B -1.014 0.287 -0.950", "N -0.153 -0.295 -2.180", "N -2.437 0.688 -1.600", "O -1.310 -0.759 -0.019", "O 1.024 0.445 3.039", "P 1.804 -0.383 1.917", "O 0.891 -1.468 1.377", "O 2.090 0.663 0.734", "O 3.127 -0.809 2.472", "O 1.825 -2.163 -1.064", "O 4.375 -2.204 0.340", "O -2.092 -3.076 -1.259", "H -0.624 4.158 1.752", "H 0.009 4.164 0.174", "H -1.738 2.066 2.643", "H -1.766 0.658 1.731", "H 1.253 0.950 0.255", "H 0.651 -0.848 -1.823", "H -0.697 -0.943 -2.761", "H -3.050 1.071 -0.872", "H -2.929 -0.114 -2.012", "H 3.594 -2.253 -0.248", "H 0.155 0.844 2.700", "H 0.031 2.127 -1.132", "H -0.520 -1.012 0.522", "H 0.217 0.429 -2.806", "H 1.519 -3.046 -1.319", "H 1.443 -2.005 -0.160", "H 4.029 -1.735 1.132", "H -2.355 1.407 -2.328", "H -1.841 -2.255 -0.769", "H -2.803 -3.471 -0.733"], "saddle 3": ["N -0.011 -2.604 1.336", "B 1.238 -1.924 1.200", "N 2.376 -2.298 1.951", "N 1.339 -0.735 0.303", "B 0.479 -0.607 -0.965", "N 0.815 -1.781 -1.997", "N 0.900 0.746 -1.714", "O -0.931 -0.655 -0.755", "O -0.722 3.127 2.472", "P -0.410 2.077 1.285", "O -1.649 1.213 1.174", "O 0.813 1.243 1.775", "O -0.054 2.830 0.015", "O -1.851 3.207 -1.952", "O -2.306 0.605 -2.874", "O -1.750 -0.852 2.995", "H -0.053 -3.502 1.810", "H -0.740 -2.486 0.639", "H 2.374 -3.074 2.605", "H 3.260 -1.804 1.903", "H 1.057 0.296 1.085", "H 0.566 -2.696 -1.601", "H 1.810 -1.827 -2.247", "H 1.906 0.819 -1.906", "H 0.410 0.840 -2.611", "H -1.883 0.076 -2.164", "H -0.029 3.797 2.596", "H 2.325 -0.549 0.094", "H -1.752 -0.077 2.383", "H 0.284 -1.686 -2.871", "H -2.650 3.600 -1.569", "H -1.228 3.090 -1.185", "H -2.181 1.534 -2.572", "H 0.628 1.578 -1.143", "H -1.248 -0.046 -0.046", "H -1.134 -1.475 2.554"], "intermediate 3": ["N -1.550 -3.638 -0.939", "B -1.484 -2.391 -0.290", "N -1.886 -2.143 1.034", "N -0.867 -1.224 -1.063", "B 0.707 -1.044 -0.920", "N 1.048 -0.843 0.615", "N 1.124 0.267 -1.666", "O 1.439 -2.121 -1.493", "O -0.032 4.042 1.567", "P 0.703 2.791 0.805", "O 0.454 1.622 1.759", "O 2.176 3.136 0.650", "O 0.000 2.602 -0.543", "O -2.269 1.165 -0.429", "O -1.955 0.666 2.308", "O 3.603 1.213 -0.581", "H -1.234 -3.787 -1.891", "H -1.940 -4.467 -0.500", "H -2.287 -2.873 1.615", "H -1.920 -1.217 1.459", "H -1.046 -1.356 -2.066", "H 0.658 -1.593 1.196", "H 0.736 0.074 1.033", "H 2.125 0.491 -1.482", "H 1.004 0.171 -2.679", "H -1.059 1.088 2.169", "H 0.045 4.875 1.075", "H -1.370 -0.338 -0.812", "H 1.257 -2.982 -1.092", "H 2.066 -0.881 0.739", "H -2.364 1.012 0.536", "H -1.472 1.760 -0.487", "H -2.399 1.199 2.984", "H 0.600 1.119 -1.351", "H 4.268 1.645 -1.138", "H 3.118 1.958 -0.124"], "saddle 4": ["N 1.046 2.750 -0.121", "B 1.975 1.700 -0.009", "N 3.307 1.745 -0.463", "N 1.503 0.412 0.663", "B 0.784 -0.681 -0.261", "N 1.804 -1.239 -1.295", "N 0.267 -1.793 0.729", "O -0.341 -0.123 -0.952", "O -1.903 1.446 0.411", "P -2.069 0.942 1.918", "O -2.428 2.309 2.691", "O -3.285 0.071 2.057", "O -0.757 0.383 2.404", "O 1.034 0.300 -3.148", "O -1.781 -3.281 -0.577", "O -3.849 -1.585 -0.003", "H 1.267 3.628 -0.579", "H 0.073 2.655 0.152", "H 3.699 2.554 -0.935", "H 3.964 0.981 -0.343", "H 0.793 0.632 1.391", "H 1.569 -2.191 -1.591", "H 2.780 -1.251 -0.989", "H 1.015 -2.355 1.147", "H -0.405 -2.435 0.253", "H -2.545 -2.686 -0.365", "H -1.321 0.840 -0.156", "H 2.287 -0.025 1.162", "H -1.689 2.938 2.737", "H 1.639 -0.548 -2.217", "H 1.508 1.144 -3.145", "H -0.019 0.208 -1.847", "H -2.017 -4.140 -0.197", "H -0.247 -1.331 1.500", "H -3.642 -0.964 0.745", "H -4.016 -1.010 -0.765"], "intermediate 4": ["N 1.602 -2.273 -1.626", "B 0.740 -2.039 -0.533", "N 0.331 -3.022 0.388", "N 0.256 -0.617 -0.310", "B 1.123 0.339 0.638", "N 2.550 0.515 -0.108", "N 1.272 -0.300 1.999", "O 0.516 1.638 0.765", "O -3.526 0.140 3.103", "P -2.268 0.121 2.296", "O -1.827 1.647 2.032", "O -1.091 -0.499 3.173", "O -2.301 -0.597 0.956", "O -3.107 0.560 -1.315", "O 0.486 2.925 -1.653", "O -0.805 0.789 -2.707", "H 1.970 -3.193 -1.848", "H 1.831 -1.564 -2.313", "H -0.297 -2.827 1.160", "H 0.614 -3.994 0.320", "H -0.692 -0.641 0.127", "H 3.147 1.147 0.438", "H 3.066 -0.366 -0.214", "H 1.824 0.286 2.629", "H -0.151 -0.454 2.713", "H -0.015 2.226 -2.144", "H 0.480 2.147 -0.080", "H 0.111 -0.147 -1.217", "H -0.960 1.707 1.529", "H 2.461 0.928 -1.044", "H -2.839 0.166 -0.438", "H -3.491 1.422 -1.097", "H -0.079 3.712 -1.683", "H 1.715 -1.220 1.985", "H -1.696 0.717 -2.271", "H -0.948 0.621 -3.650"], "saddle 5": ["N -2.385 -1.480 -0.130", "B -1.826 -0.900 -1.334", "N -2.056 -1.499 -2.597", "N -0.929 0.245 -1.220", "B 1.178 -0.514 -0.748", "N 1.743 0.920 -0.827", "N 1.483 -1.400 -1.807", "O 0.967 -0.929 0.560", "O 0.457 2.551 0.976", "P -0.086 2.072 2.307", "O 1.134 1.880 3.329", "O -1.125 2.904 2.981", "O -0.690 0.593 2.109", "O -1.073 3.726 -0.944", "O 2.820 0.013 2.437", "O -0.328 -3.247 0.651", "H -2.444 -0.892 0.699", "H -3.214 -2.063 -0.222", "H -1.644 -1.150 -3.455", "H -2.627 -2.328 -2.723", "H -0.112 0.010 1.554", "H 2.745 0.917 -0.598", "H 1.655 1.331 -1.762", "H 1.596 -1.059 -2.758", "H -1.111 0.881 -0.445", "H 2.239 -0.410 1.767", "H 0.617 -1.859 0.642", "H -0.797 0.783 -2.074", "H 1.825 1.231 3.006", "H 1.267 1.561 -0.136", "H -1.821 3.136 -1.117", "H -0.560 3.275 -0.228", "H 3.572 0.362 1.933", "H 1.163 -2.363 -1.775", "H -0.503 -3.581 1.544", "H -1.134 -2.715 0.405"], "the products' complex": ["N 0.234 -0.197 -3.134", "B -0.053 0.662 -2.040", "N -1.312 0.858 -1.461", "N 1.114 1.391 -1.382", "B -0.304 -2.277 1.715", "N -1.260 -1.890 0.458", "N 1.113 -1.683 1.291", "O -0.167 -3.709 1.771", "O -1.105 0.950 2.796", "P -0.232 1.835 1.928", "O 0.414 2.897 3.005", "O 0.953 1.096 1.290", "O -1.007 2.655 0.900", "O 0.309 4.098 -0.910", "O -0.797 -1.700 2.916", "O 0.796 -2.599 -1.543", "H -0.520 -0.565 -3.708", "H 1.106 -0.107 -3.650", "H -2.164 0.473 -1.856", "H -1.440 1.480 -0.659", "H 0.983 2.422 -1.457", "H -0.888 -2.304 -0.409", "H -1.343 -0.879 0.291", "H 1.393 -2.008 0.355", "H 1.832 -1.979 1.958", "H -0.896 -0.712 2.869", "H -0.889 -4.104 2.280", "H 2.030 1.148 -1.770", "H 1.003 3.541 2.580", "H -2.206 -2.254 0.608", "H -0.351 4.461 -1.518", "H -0.218 3.617 -0.207", "H 1.121 1.218 -0.328", "H 1.094 -0.634 1.287", "H 1.001 -3.357 -2.110", "H 0.657 -1.843 -2.157"], "saddle 6": ["N 1.974 -0.181 0.160", "B 1.669 1.310 0.332", "N 2.734 2.172 0.526", "N 0.257 1.688 0.381", "B -0.587 1.980 -0.922", "N -0.264 0.861 -2.035", "N -2.083 1.827 -0.607", "O -0.168 3.274 -1.428", "O -0.409 -1.476 -0.439", "P -1.426 -1.267 0.692", "O -0.839 -0.177 1.672", "O -2.733 -0.610 0.068", "O -1.801 -2.518 1.441", "O 1.530 -1.243 2.761", "O 0.412 -3.790 2.388", "O -1.045 -2.901 -2.650", "H 2.830 -0.373 -0.371", "H 2.086 -0.601 1.117", "H 3.705 1.871 0.554", "H 2.607 3.170 0.665", "H 0.172 2.552 0.927", "H 0.682 0.948 -2.419", "H -0.906 0.958 -2.829", "H -2.659 2.128 -1.398", "H -2.352 2.430 0.175", "H -2.008 -2.849 -2.737", "H -0.780 3.617 -2.094", "H -0.376 -0.101 -1.655", "H -0.354 0.729 1.096", "H -2.525 0.395 -0.236", "H 0.668 -0.804 2.588", "H 1.301 -2.195 2.655", "H -0.417 -3.382 2.019", "H 0.775 -4.317 1.660", "H -0.842 -2.393 -1.823", "H 1.172 -0.732 -0.234"], "saddle 7": ["N 1.304 -1.477 2.830", "B 1.015 -1.124 1.504", "N 1.443 -2.102 0.404", "N 0.341 0.030 1.038", "B -0.547 0.995 1.671", "N -0.724 1.070 3.091", "N -0.594 2.360 0.922", "O -2.305 0.480 0.933", "O -1.891 -0.401 -1.479", "P -1.020 0.432 -2.431", "O -2.031 1.071 -3.552", "O 0.006 -0.417 -3.161", "O -0.442 1.673 -1.756", "O 2.359 -0.713 -1.852", "O -1.053 -2.822 -0.700", "O 2.174 2.020 -1.253", "H 1.116 -0.878 3.626", "H 1.782 -2.338 3.073", "H 1.901 -1.601 -0.402", "H 2.060 -2.856 0.719", "H 0.360 0.128 0.026", "H -1.355 1.773 3.466", "H -0.769 0.217 3.638", "H -1.396 2.936 1.196", "H 0.254 2.906 1.112", "H -2.185 0.131 -0.013", "H -2.608 -0.279 1.456", "H 0.577 -2.527 -0.012", "H -2.482 0.392 -4.078", "H -0.636 2.198 -0.116", "H 1.503 -0.673 -2.359", "H 2.490 0.226 -1.593", "H -1.048 -3.403 -1.475", "H -1.360 -1.935 -1.040", "H 1.212 1.921 -1.492", "H 2.549 2.588 -1.941"], "intermediate 5": ["N 1.693 -1.950 -1.535", "B 0.836 -0.789 -1.506", "N 1.487 0.512 -1.369", "N -0.580 -0.952 -1.477", "B -1.696 -0.121 -0.940", "N -1.560 1.380 -1.100", "N -3.068 -0.645 -1.626", "O -1.986 -0.399 0.552", "O 1.589 0.884 1.288", "P 0.407 1.830 1.823", "O -0.764 0.955 2.247", "O -0.023 2.685 0.562", "O 0.963 2.721 2.894", "O -1.148 -2.709 1.425", "O 3.574 3.468 2.782", "O 1.487 -2.002 1.400", "H 2.664 -1.864 -1.824", "H 1.308 -2.860 -1.776", "H 0.978 1.332 -1.687", "H 2.452 0.562 -1.694", "H -0.843 -1.934 -1.556", "H -2.443 1.862 -0.917", "H -1.295 1.631 -2.055", "H -3.053 -0.493 -2.640", "H -3.223 -1.650 -1.476", "H 4.010 2.818 2.212", "H 1.500 -1.036 1.560", "H 1.575 0.748 0.269", "H -0.174 -2.506 1.440", "H -0.625 2.146 -0.128", "H -1.738 -1.342 0.828", "H -1.247 -3.446 0.804", "H 2.626 3.180 2.803", "H -3.892 -0.159 -1.256", "H -1.466 0.212 1.241", "H 1.672 -2.072 0.433"], "saddle 8": ["N 1.691 -1.953 -1.536", "B 0.841 -0.786 -1.506", "N 1.501 0.510 -1.373", "N -0.576 -0.943 -1.472", "B -1.692 -0.118 -0.925", "N -1.554 1.391 -1.081", "N -3.062 -0.624 -1.621", "O -1.977 -0.397 0.560", "O 1.591 0.881 1.292", "P 0.398 1.829 1.806", "O -0.765 0.940 2.244", "O -0.036 2.652 0.539", "O 0.943 2.722 2.883", "O -1.142 -2.713 1.427", "O 3.554 3.460 2.777", "O 1.492 -2.000 1.401", "H 2.661 -1.873 -1.830", "H 1.300 -2.861 -1.771", "H 1.000 1.335 -1.694", "H 2.467 0.552 -1.695", "H -0.842 -1.924 -1.552", "H -2.443 1.869 -0.905", "H -1.287 1.642 -2.035", "H -3.045 -0.460 -2.633", "H -3.219 -1.630 -1.483", "H 3.984 2.818 2.194", "H 1.501 -1.034 1.560", "H 1.587 0.746 0.276", "H -0.168 -2.509 1.443", "H -0.673 2.088 -0.175", "H -1.733 -1.341 0.831", "H -1.239 -3.450 0.804", "H 2.604 3.177 2.797", "H -3.886 -0.141 -1.246", "H -1.450 0.216 1.265", "H 1.675 -2.071 0.435"]}, "run_times": ["search by a learned potential (OrbMol-v2) plus a model of solvation (36 atoms): 1,029 s on 32 vCPUs (AMD EPYC).", "convergence of saddles, with the descents to their ends, by B3LYP-D4 in C-PCM water, in PySCF, 12 runs (36 atoms): 335 to 2,868 s each on 16 vCPUs (AMD EPYC, Intel Xeon).", "relaxation of the lowest candidates by B3LYP-D4 in C-PCM water, in PySCF, 8 runs (36 atoms): 99 to 1,215 s each on 16 vCPUs (AMD EPYC, Intel Xeon).", "vibrations by B3LYP-D4 in C-PCM water, in PySCF, 15 runs (36 atoms): 1,175 to 1,951 s each on 32 vCPUs (AMD EPYC, Intel Xeon).", "def2-TZVPD single points in PySCF, in four functionals in SMD water, and in ωB97M-V also in C-PCM and a vacuum, 19 runs (36 atoms): 1,101 to 1,924 s each on 8 vCPUs (AMD EPYC, Intel Xeon).", "search by a learned potential (OrbMol-v2) plus a model of solvation, 2 runs (16 to 20 atoms): 234 to 636 s each on 16 vCPUs (AMD EPYC, Intel Xeon).", "relaxation of the lowest candidates by B3LYP-D4 in C-PCM water, in PySCF, 4 runs (3 to 16 atoms): 17 to 30 s each on 4 vCPUs (AMD EPYC, Intel Xeon).", "vibrations by B3LYP-D4 in C-PCM water, in PySCF, 4 runs (3 to 16 atoms): 7 to 451 s each on 4 vCPUs (AMD EPYC, Intel Xeon).", "relaxation of the lowest candidates by B3LYP-D4 in C-PCM water, in PySCF (20 atoms): 182 s on 8 vCPUs (AMD EPYC).", "vibrations by B3LYP-D4 in C-PCM water, in PySCF (20 atoms): 343 s on 16 vCPUs (AMD EPYC).", "search by a learned potential (OrbMol-v2) plus a model of solvation, 3 runs (3 to 10 atoms): 10 to 273 s each on 4 vCPUs (AMD EPYC, Intel Xeon).", "def2-TZVPD single points in PySCF, in four functionals in SMD water, and in ωB97M-V also in C-PCM and a vacuum, 5 runs (3 to 20 atoms): 18 to 464 s each on 4 vCPUs (AMD EPYC, Intel Xeon)."]}